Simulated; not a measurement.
{"what": "The least recoil energy that knocks O off a surface, as in sputtering and in the ion step of plasma atomic layer etching", "surface": "bare TiN(100), then modified (N replaced by O: 6 in the cell, or 8.4 per nm²)", "kick": "It's given to the O atom, along the outward normal.", "series": "Other records change the material, its ending, the modifier, its coverage, the kicked atoms or the angle.", "method": "Born–Oppenheimer molecular dynamics in plane-wave PAW DFT, with r²SCAN in VASP, a cutoff of 400 eV and no dipole correction. It has a shifted 2×2 mesh, Gaussian smearing of 0.2 eV, whose free energy it follows, and the PAW files N, O and Ti_pv.", "search": "The kicked atoms are given one common velocity, and the rest start still, at 0 K. Velocity Verlet moves them on VASP's forces, with no thermostat and a time step that keeps each move under about 0.1 Å. As bonds stretch, the electrons are solved again from spin-polarised starts, and a lower state is taken. A trial near the threshold then goes back to about where that state became the lower. The energy that it still gains is added to the outward motion of the kicked atoms and their ligands. A trial ends once the leading atom has turned back, or has come clear, with whatever it carries, by 2.5 Å more than the covalent radii's sum and at least 4 Å, or by 0.8 Å less once it's over the whole slab and pulled by under 0.2 eV/Å. One that does neither in 1.6 ps or 700 steps, or that nears the slab's next image, counts as not leaving. One that is clear counts as leaving if it has energy to spare. That is its kinetic energy along the normal, less the binding that remains and the numerical drift of the total energy, of which a hot molecule, or one with atoms that weren't kicked, is charged only its rise's share. The binding comes from the slab and the fragment calculated apart, each neutral and as it stands. Kicks are tried until one that takes it off and one that doesn't lie within 6%. That assumes that a stronger kick never does less, which can fail where the atom runs into others or can take them with it. Where that seemed likely, a weaker kick was tried too.", "limits": "This is one site and one direction, and counts only the first flight. What leaves is taken to be neutral, and the electrons stay in their lowest state that was found. Their total spin is free to change, which a real flight may be too quick for, and would then cost more. There are no vibrations, which would spread the threshold, and no spin–orbit coupling, which would lower it for a heavy open-shell atom. It isn't the ion energy at which sputtering begins, since an ion passes on only part of its energy, and that has to be turned outwards.", "check_against_measurements": "Three thresholds in r²SCAN were checked against electron-beam damage. A threshold's largest part is the energy to free an atom, which was checked by 24 elements' cohesive energies, without zero-point or spin–orbit terms. In r²SCAN those are a mean of 0.36 eV (6%) off, and the differences between elements 0.51 eV (25%), of which 94% have the right sign. The three thresholds meet the marks that were set beforehand, and those differences miss theirs, of 20%. Neither check has a surface of this sort, so it's unchecked.", "slab": "Ti₃₂N₂₆O₆, over 71 Å². The slab was cut from the bulk crystal, with 4 atomic layers. The lowest 2 are held at the bulk's places. The modified layer is the lowest, in r²SCAN+rVV10 in our DFT code, of those that learned potentials proposed after 9,242 trial structures. A plasma leaves a layer that is less ordered, and often thicker. Its lattice is r²SCAN+rVV10's, from our DFT code. Its free atoms were relaxed in r²SCAN in VASP, to a largest force of 0.04 eV/Å.", "threshold_in_r²SCAN": {"eV": 9.3, "between_eV": [9.206, 9.712], "found": "where the spare energy vanishes, by interpolation", "the_O_leaves_just_above_it_as": "O", "ratio_to_the_frozen_removal_energy": 1.1}, "the_kicked_atoms": {"about": "In r²SCAN, before the kick. Bonds are judged by distance, up to 1.25 times the covalent radii's sum, but none is counted between a compound's cations, and only one for an H on a non-metal. Bader's charges scatter by about 0.1 e between like atoms.", "kicked_mass_Da": 16.0, "depth_of_the_O_under_the_highest_atom_Å": 0.18, "bonds_to_the_rest_Å": {"O–Ti": [2.12, 2.12, 2.12, 2.12, 2.23]}, "Bader_charges_e": {"the_kicked_O": -1.43, "mean_of_the_atoms_that_hold_it": {"Ti": 1.65}}}, "frozen_removal_energy": {"about": "The energy to take the kicked atoms far away with every atom frozen, theirs and the slab's, as single points on the r²SCAN structure. The slab and the free atoms are each neutral, and each the lowest that a few starting spins led to. The other methods start from r²SCAN's electronic states, and only rVV10 has long-range dispersion. Nothing relaxes, so it's more than a desorption energy.", "eV": {"r²SCAN": 8.44, "r²SCAN+rVV10": 8.56, "PBEsol": 8.89, "RPBE": 7.74}, "the_methods": "agree that it costs energy", "spread_eV": 1.15, "spread_%_of_r²SCAN's": 13.6, "moments_in_r²SCAN_μB": {"free O": 2, "the slab that is left": 0.0}}, "trials_in_r²SCAN": [{"kick_eV": 9.206, "outcome": "O comes clear, but would fall back", "after_fs": 74, "steps_calculated": 54, "highest_rise_Å": 4.17, "kinetic_energy_along_the_normal_eV": 0.79, "binding_that_remains_eV": 0.79, "spare_eV": -0.1, "gained_by_changes_of_spin_state_eV": 0.02, "drift_of_the_total_energy_%_of_the_kick": 1.0}, {"kick_eV": 9.712, "outcome": "O leaves", "after_fs": 67, "steps_calculated": 58, "highest_rise_Å": 4.27, "kinetic_energy_along_the_normal_eV": 1.34, "binding_that_remains_eV": 0.81, "spare_eV": 0.47, "gained_by_changes_of_spin_state_eV": 0.04, "drift_of_the_total_energy_%_of_the_kick": 0.6}, {"kick_eV": 12.12, "outcome": "O leaves", "after_fs": 44, "steps_calculated": 44, "highest_rise_Å": 3.93, "kinetic_energy_along_the_normal_eV": 3.88, "binding_that_remains_eV": 0.9, "spare_eV": 3.01, "gained_by_changes_of_spin_state_eV": 0.45, "drift_of_the_total_energy_%_of_the_kick": -0.2}], "the_slowest_flight_that_left": {"about": "In r²SCAN, after the kick of 9.712 eV. The rise, the kinetic energy and the pull are along the normal, for the centre of mass of the kicked atoms with any ligands that hung on them, less any that have broken away. Their moment is that within the PAW spheres, which hold only part of it.", "columns": ["fs", "rise_Å", "kinetic_energy_eV", "the_cell's_potential_energy_eV", "pull_back_eV_per_Å", "moment_μB"], "rows": [[5.03, 0.54, 9.22, 0.5, 1.63, 0.0], [10.28, 1.08, 7.96, 1.71, 3.12, 0.0], [15.07, 1.52, 6.37, 3.17, 3.78, 0.0], [21.73, 2.05, 4.29, 5.04, 3.78, 0.0], [29.98, 2.58, 2.78, 6.47, 2.16, 0.81], [38.29, 3.02, 2.02, 7.34, 1.24, 0.95], [49.93, 3.56, 1.55, 7.97, 0.66, 1.1], [60.57, 4.01, 1.4, 8.13, 0.25, 1.16]], "hardest_pull_eV_per_Å": 3.99, "at_a_rise_of_Å": 1.79, "as_O_comes_clear": {"angle_from_the_normal_deg": 0, "kinetic_energy_of_its_sideways_motion_eV": 0.0, "kinetic_energy_of_the_slab_eV": 0.27, "largest_move_of_an_atom_of_the_slab_Å": 0.24}}, "least_energy_of_a_particle_that_could_give_the_kick": {"about": "By the kinematics of one elastic head-on collision, from the r²SCAN threshold. They hold only for one direct hit from behind the atom, as by an electron that has crossed a thin foil, and aren't thresholds for a plasma's ions.", "an_ion_eV": {"He": 14.5, "Ne": 9.42, "Ar": 11.4, "Kr": 17.3, "Xe": 24.0}, "an_electron_keV": 63.8}, "tests_of_the_method": {"The frozen removal energy in r²SCAN on a shifted 4×4 mesh": {"eV": 8.53, "difference_eV": 0.09, "difference_%": 1.0}}, "structure": {"about": "In Å, with atoms counted from 0.", "cell": [[8.449, 0.0, 0.0], [0.0, 8.449, 0.0], [0.0, 0.0, 20.6]], "symbols": ["Ti", "Ti", "Ti", "Ti", "Ti", "Ti", "Ti", "Ti", "N", "N", "N", "N", "N", "N", "N", "N", "Ti", "Ti", "Ti", "Ti", "Ti", "Ti", "Ti", "Ti", "N", "N", "N", "N", "N", "N", "N", "N", "Ti", "Ti", "Ti", "Ti", "N", "N", "N", "N", "Ti", "Ti", "Ti", "Ti", "O", "O", "N", "O", "Ti", "Ti", "Ti", "Ti", "N", "N", "N", "N", "Ti", "Ti", "Ti", "Ti", "O", "O", "N", "O"], "positions": [[2.112, 4.224, 2.0], [4.224, 6.336, 2.0], [2.112, 0.0, 2.0], [4.224, 2.112, 2.0], [6.336, 4.224, 2.0], [0.0, 6.336, 2.0], [6.336, 0.0, 2.0], [0.0, 2.112, 2.0], [4.224, 4.224, 2.0], [6.336, 6.336, 2.0], [4.224, 0.0, 2.0], [6.336, 2.112, 2.0], [0.0, 4.224, 2.0], [2.112, 6.336, 2.0], [0.0, 0.0, 2.0], [2.112, 2.112, 2.0], [4.224, 4.224, 4.112], [6.336, 6.336, 4.112], [4.224, 0.0, 4.112], [6.336, 2.112, 4.112], [0.0, 4.224, 4.112], [2.112, 6.336, 4.112], [0.0, 0.0, 4.112], [2.112, 2.112, 4.112], [6.336, 4.224, 4.112], [0.0, 6.336, 4.112], [6.336, 0.0, 4.112], [0.0, 2.112, 4.112], [2.112, 4.224, 4.112], [4.224, 6.336, 4.112], [2.112, 0.0, 4.112], [4.224, 2.112, 4.112], [6.337, 4.224, 6.366], [0.0, 6.336, 6.217], [6.336, 0.0, 6.148], [0.0, 2.112, 6.217], [0.017, 4.224, 6.263], [2.112, 6.321, 6.262], [-0.017, 0.0, 6.263], [2.112, 2.128, 6.262], [-0.127, 4.224, 8.266], [2.112, 6.465, 8.265], [0.127, 0.0, 8.266], [2.112, 1.983, 8.266], [4.224, 2.112, 8.45], [2.112, 4.224, 8.381], [2.112, 0.0, 8.631], [4.224, 6.336, 8.45], [10.561, 0.0, 6.366], [4.224, 2.112, 6.217], [10.561, -4.224, 6.148], [4.224, -2.112, 6.217], [4.241, 0.0, 6.263], [6.336, 2.096, 6.262], [4.208, -4.224, 6.263], [6.336, -2.097, 6.262], [4.097, 0.0, 8.266], [6.337, 2.24, 8.265], [4.352, -4.225, 8.266], [6.336, -2.241, 8.266], [8.449, -2.112, 8.45], [6.337, 0.0, 8.381], [6.337, -4.225, 8.631], [8.449, 2.112, 8.45]], "held_atoms": [0, 1, 2, 3, 4, 5, 6, 7, 8, 9, 10, 11, 12, 13, 14, 15, 16, 17, 18, 19, 20, 21, 22, 23, 24, 25, 26, 27, 28, 29, 30, 31], "kicked_atoms": [44], "direction_of_the_kick": [0, 0, 1], "moves_of_over_0.2_Å_by_the_end_of_the_trial_at_9.712_eV": {"Ti 43": [0.13, 0.13, 0.16], "O 44": [0.0, 0.0, 4.27], "Ti 56": [0.13, 0.13, 0.16], "Ti 57": [-0.13, -0.13, 0.16], "Ti 58": [-0.13, -0.13, 0.16]}}, "run_times": ["r²SCAN relaxation in VASP (64 atoms): 775 s on 32 vCPUs (AMD EPYC).", "single point in VASP (r²SCAN), 7 runs (63 to 64 atoms): 137 to 1,101 s each on 32 vCPUs (AMD EPYC).", "single points of a free atom or molecule in VASP, in several spin states (r²SCAN) (1 atoms): 37 s on 16 vCPUs (AMD EPYC).", "a leg of a r²SCAN trajectory in VASP, 8 runs (64 atoms): 1,841 to 7,600 s each on 32 vCPUs (AMD EPYC, Intel Xeon).", "single points in VASP (r²SCAN, r²SCAN+rVV10, PBEsol, RPBE), 2 runs (63 to 64 atoms): 166 to 213 s each on 32 vCPUs (AMD EPYC).", "single points of a free atom or molecule in VASP, in several spin states (r²SCAN, r²SCAN+rVV10, PBEsol, RPBE) (1 atoms): 45 s on 16 vCPUs (AMD EPYC).", "r²SCAN single point in VASP, with Bader's charges by critic2 (64 atoms): 152 s on 32 vCPUs (AMD EPYC)."]}